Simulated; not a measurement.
{"formula": "Cs2SrPu3O12", "space_group": "R-3m", "property": "relaxed structure and formation energy", "method": {"name": "r²SCAN", "program": "dft", "known_error": "On compounds of Pa to Cm in our tests, with or without rVV10, it missed over 50 measured formation enthalpies by 0.07 to 0.08 eV per atom and 147 volumes by 2.2% on average."}, "notes": ["A learned potential took the relaxation's first steps, and DFT finished it. No distortion of lower symmetry was looked for, except any that an order of spins or orbitals brings, so the crystal may be unstable against one.", "The values with spin–orbit coupling rest on a further run, with no atom moved and the spins started along c. All the others leave it out. With Pa to Cm we haven't tested the coupling's effect on the formation energy against measurement, and it can differ much between functionals and between programs.", "The hull is built from a list of measured and predicted phases of these elements, in the same method. Most of those were relaxed by a learned potential and then loosely by DFT, which in a few left the potential's cell as it was.", "In our tests the cohesive energies of Th to Cm missed by up to 1 eV per atom.", "The density takes Pu's mass number as 244.", "A label such as O1 counts that element's sites, in the structure's order.", "The formation energy is relative to bcc Cs, fcc Sr (ferromagnetic in r²SCAN, unlike the real metal; the moments lower that metal by about 8 meV per Sr atom), distorted δ-Pu (not its usual form, antiferromagnetic in r²SCAN, unlike the real metal) and O₂ molecules.", "Our list of phases has no other structure of this formula, so none was compared.", "A partly filled 5f shell has several states in r²SCAN, and a calculation can end in one that is up to 0.1 eV per atom above the lowest, with another gap and another ranking of the magnetic orders.", "The moments on plutonium are the spins alone, without the orbital moment, which opposes the spin and is usually as large or larger. The real moments on plutonium, and their order, may be quite different, or they may vanish.", "Plutonium has no stable isotope, so this crystal is radioactive.", "Its gap is called direct or indirect in the zone of the magnetic cell, which is twice as large as the crystal's primitive cell and folds its bands. r²SCAN puts the filled 5f levels of plutonium too high and the empty ones too low, so the real gap may be much wider than r²SCAN's, as it was by 1.5 to 2 eV in our tests of three dioxides.", "With spin–orbit coupling a gap in r²SCAN is usually too narrow, so it needn't be nearer the real one than the gap without.", "r²SCAN can choose the wrong magnetic order, or give one to a crystal that really has none."], "caution": "Some of these results are doubtful; see the notes after them.", "structure": {"cell": {"a": 8.096, "c": 17.434}, "sites": [["Cs", "6c", 0, 0, 0.3906], ["Sr", "3a", 0, 0, 0], ["Pu", "9d", 0.5, 0, 0.5], ["O", "18h", 0.1248, 0.8752, 0.159], ["O", "18h", 0.1692, 0.8308, 0.9386]], "relaxed_in": "r²SCAN", "before_relaxation": {"source": "a calculated one from the Alexandria database", "space_group": "R-3m", "cell": {"a": 8.098, "c": 18.449}, "sites": [["Cs", "6c", 0, 0, 0.3852], ["Sr", "3a", 0, 0, 0], ["Pu", "9d", 0.5, 0, 0.5], ["O", "18h", 0.1255, 0.8745, 0.1679], ["O", "18h", 0.1609, 0.8391, 0.9351]]}}, "values": {"formation_energy_eV_per_atom": -2.581, "energy_above_hull_meV_per_atom": 38, "cohesive_energy_eV_per_atom": 5.19, "band_gap_eV": 1.05, "gap_is_direct": false, "least_direct_gap_eV": 1.13, "density_g_per_cm3": 6.43, "volume_Å3_per_atom": 18.32, "magnetic_order": "antiferromagnetic", "kind_of_order_is_decided_in_this_method": true, "net_moment_μB_per_formula_unit": 0.0, "formation_energy_with_spin_orbit_eV_per_atom": -2.668, "band_gap_with_spin_orbit_eV": 0.79, "dimensions_of_bonding": 3, "is_polar": false, "nearest_neighbours_Å": {"Pu–O": 1.84, "Sr–O": 2.6, "Cs–O": 3.09}, "neighbours": {"Cs": "9 O (3 at 3.09, 3 at 3.42 and 3 at 3.57 Å) [6 more O at 4.05 Å]", "Sr": "12 O (6 at 2.60 and 6 at 3.28 Å)", "Pu": "6 O (2 at 1.84 and 4 at 2.11 Å, the nearest two 180° apart) [PuO₆ octahedron, uneven bonds]", "O1": "2 Pu at 2.11 Å (147° apart), 1 Sr at 3.28 Å and 2 Cs at 3.42 and 3.57 Å", "O2": "1 Pu at 1.84 Å, 1 Sr at 2.60 Å and 1 Cs at 3.09 Å"}, "shortest_distances_of_other_pairs_Å": {"Sr–Pu": 3.73, "Cs–Cs": 3.82}, "lowest_mixture_of_other_formulas": [{"formula": "CsPuO4", "space_group": "P2_1/c", "share_of_atoms": 0.667, "formation_energy_eV_per_atom": -2.418, "structure_is_by_analogy": true}, {"formula": "SrPuO4", "space_group": "Pbcm", "share_of_atoms": 0.333, "formation_energy_eV_per_atom": -3.02, "structure_is_by_analogy": true}], "energy_above_that_mixture_meV_per_atom": 38}, "notes_on_the_results": {"notes": ["Through its 12 O, Sr shares faces with 6 Pu. Through its 6 O, Pu shares faces with 2 Sr, and corners with 4 Pu (Pu–O–Pu 147°). That count leaves out Cs.", "In its magnetic order, a distortion strains the crystal by up to 1.5% and shifts atoms by up to 0.08 Å, which is averaged out in the structure that is given. Before that averaging, 2/3 of Pu has 6 O (2 at 1.84, 2 at 2.04 and 2 at 2.11 Å) and 1/3 has 6 O (2 at 1.82 and 4 at 2.19 Å).", "Its band edges weren't searched for again with spin–orbit coupling, so its gap with that may be too wide."]}, "run_times": {"relaxation_and_ground_state": ["The learned potential PET-OMat, first guess at the structure, which DFT may not use (18 atoms): 6 s on 4 vCPUs (AMD EPYC).", "r²SCAN single point, 3 runs (18 atoms): from 27 s (4×4×4 k-mesh, light settings) to 45 s (3×3×3 k-mesh, spin-polarised) on 4 vCPUs (Intel Xeon), summing to 1.9 min.", "r²SCAN single point, 16 runs (spin-polarised): from 29 s (18 atoms, 6×6×6 k-mesh) to 6.9 min (36 atoms, 32 k-points, light settings) on 16 vCPUs, summing to 27 min.", "r²SCAN relaxation, 3 runs (spin-polarised): from 2.5 min (18 atoms, 5×5×5 k-mesh, 10 steps) to 20 min (36 atoms, 36 k-points, 8 steps) on 16 vCPUs (Intel Xeon), summing to 34 min.", "r²SCAN single point with band energies, 3 runs (36 atoms, spin-polarised): from 2.1 min (12 k-points, bands at 13 k-points) to 9.4 min (60 k-points, bands at 69 k-points) on 16 vCPUs (Intel Xeon), summing to 20 min.", "r²SCAN+SOC single point with band energies (36 atoms, 12 k-points, bands at 13 k-points): 17 min on 16 vCPUs (Intel Xeon).", "Together these used 26 vCPU-hours."]}}